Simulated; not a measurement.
{"formula": "Hf3CBi2", "space_group": "Immm", "property": "optical response and colour of a metal", "method": {"name": "r²SCAN+rVV10", "program": "dft", "known_error": "In our tests on 21 metals, its reflectance near 633 nm missed the measured one by 4 percentage points in the median, but by 19 to 28 in copper, TiN and AuAl₂, and in an earlier test by 38 in VN."}, "notes": ["The spectrum is that of independent particles, without local fields or spin–orbit coupling. The free electrons' damping isn't calculated, but taken as 0.1 eV. The transitions between bands are smeared by 0.1 eV, and their lifetimes, which would smooth peaks and dips, are left out.", "A reflectance is a flat surface's at normal incidence, and the colour is that of its mirror reflection in daylight. They and ε are means over polarisations. The film is free-standing and has that mean ε, and the sunlight is AM1.5G. The sphere is far smaller than the wavelength, and a value for a range is a mean over photon energy. The dip is the lowest clear local minimum from 390 to 750 nm, and its place is only rough.", "Local fields would change ε most for light polarised perpendicular to its layers.", "The lowest plasmon is taken as the first energy at which ε₁ rises through zero with an ε₂ under 2, or under 5 if that zero is sharp. The strongest peak of energy loss can lie far higher. Over 8 eV ε₁ often grazes zero, so the plasmon can be many eV wide, and another zero could have counted. Its energy hasn't been tested against measurement."], "structure": {"cell": {"a": 3.311, "b": 4.377, "c": 18.594}, "sites": [["Hf", "2a", 0, 0, 0], ["Hf", "4i", 0, 0, 0.4155], ["C", "2d", 0.5, 0, 0.5], ["Bi", "4i", 0, 0, 0.1706]], "relaxed_in": "r²SCAN+rVV10", "starting_structure": "a calculated one from the Alexandria database"}, "values": {"unscreened_plasma_energy_of_free_electrons_eV": 4.17, "least_unscreened_plasma_energy_over_polarisations_eV": 2.19, "polarisation_of_plasmon_and_onset": "along a", "lowest_plasmon_eV": 16.51, "interband_onset_eV": null, "reflectance_percent": {"450 nm": 48, "550 nm": 46, "633 nm": 44, "650 nm": 43}, "permittivity_at_633_nm": {"ε1": 10, "ε2": 14}, "dip_in_reflectance": {"wavelength_nm": 690, "reflectance_percent": 42}, "interband_ε2": {"0.5 eV": 38, "0.75 eV": 30, "1 eV": 17, "1.25 eV": 12, "1.5 eV": 10, "2 eV": 14, "3 eV": 14, "5 eV": 8.9}, "colour_CIELAB": {"L*": 74, "a*": -2, "b*": -2, "C*": 3}, "sunlight_absorbed_by_an_opaque_piece_percent": 49, "daylight_through_a_10_nm_film_percent": 26, "width_of_hyperbolic_range_eV": 0.0, "absorption_of_a_small_sphere_in_water_um2_per_um3": {"400 to 700 nm": 13, "700 to 1350 nm": 6.7}, "mean_interband_ε2_from_800_to_2500_nm": 20}, "ground_state": {"method": "r²SCAN+rVV10", "program": "dft", "energy_above_hull_meV_per_atom": 67, "magnetic_order": "none"}, "notes_on_the_results": {"notes": ["The free electrons' plasma energy is 4.17 eV (5.8 along a, 3.7 along b and 2.2 along c). The plasmon is given for light polarised along a, where the crystal conducts best. That polarisation's ε₁ first rises through zero at 1.83 eV, but with an ε₂ of 11 that is too damped to count as a plasmon. The lowest zero that is sharp, or has little loss, is the plasmon at 16.51 eV.", "Up to 8 eV, the mean ε₂ of the transitions between bands has a local peak of 17 at 2.4 eV. For light polarised along a, the ε₂ of the transitions between bands is already over 1 at 0.3 eV, the lowest energy that is looked at, so no onset is given. A clear window, in which it stays under 1 just above the plasmon, is looked for only where the plasmon lies under 5 eV.", "The absorption of a small sphere of it in water has no strong, clear peak between 0.5 and 5 eV, but rises to 52 μm² per μm³ by 5 eV. The sphere's plasmon needs ε₁ near −3.5 and a small ε₂.", "From 3.68 eV to 5.57 eV, ε₁ is negative for one polarisation and positive for another, and that is the widest of several such stretches. But to count as hyperbolic it has to be larger in size than ε₂ in both, and no such range is 0.05 eV wide. Within that stretch it comes nearest at 4.82 eV, where ε is −4.4 + 8.8i along a, −1.7 + 9.1i along b and 3.9 + 7.8i along c."]}, "run_times": {"this_property": ["r²SCAN+rVV10 single point with independent-particle optics (6 atoms, 480 k-points, 240-point k-mesh for the optics, 112 bands, k·p interpolation between the k-points): 98 s on 4 vCPUs (AMD EPYC)."]}}